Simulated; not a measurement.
{"formula": "MgIrIn2", "space_group": "Cmcm", "property": "optical response and colour of a metal", "method": {"name": "r²SCAN", "program": "dft", "known_error": "In our tests on 21 metals, its reflectance near 633 nm missed the measured one by 4 percentage points in the median, but by 19 to 28 in copper, TiN and AuAl₂, and in an earlier test by 38 in VN."}, "notes": ["The spectrum is that of independent particles, without local fields or spin–orbit coupling. The free electrons' damping isn't calculated, but taken as 0.1 eV. The transitions between bands are smeared by 0.1 eV, and their lifetimes, which would smooth peaks and dips, are left out.", "A reflectance is a flat surface's at normal incidence, and the colour is that of its mirror reflection in daylight. They and ε are means over polarisations. The film is free-standing and has that mean ε, and the sunlight is AM1.5G. The sphere is far smaller than the wavelength, and a value for a range is a mean over photon energy. The dip is the lowest clear local minimum from 390 to 750 nm, and its place is only rough.", "The lowest plasmon is taken as the first energy at which ε₁ rises through zero with an ε₂ under 2, or under 5 if that zero is sharp. The strongest peak of energy loss can lie far higher. Over 8 eV ε₁ often grazes zero, so the plasmon can be many eV wide, and another zero could have counted. Its energy hasn't been tested against measurement."], "caution": "The crystal's structure or ground state is in some doubt; see the notes after the results.", "structure": {"cell": {"a": 3.986, "b": 9.728, "c": 8.362}, "sites": [["Mg", "4c", 0, 0.0583, 0.25], ["Ir", "4c", 0, 0.7671, 0.25], ["In", "8f", 0, 0.3571, 0.0528]], "relaxed_in": "r²SCAN", "starting_structure": "a calculated one from the Alexandria database"}, "values": {"unscreened_plasma_energy_of_free_electrons_eV": 4.82, "least_unscreened_plasma_energy_over_polarisations_eV": 2.93, "polarisation_of_plasmon_and_onset": "along c", "lowest_plasmon_eV": 13.16, "interband_onset_eV": null, "reflectance_percent": {"450 nm": 46, "550 nm": 52, "633 nm": 55, "650 nm": 57}, "permittivity_at_633_nm": {"ε1": -2.9, "ε2": 14}, "dip_in_reflectance": {"wavelength_nm": 440, "reflectance_percent": 45}, "interband_ε2": {"0.5 eV": 60, "0.75 eV": 43, "1 eV": 31, "1.25 eV": 23, "1.5 eV": 20, "2 eV": 14, "3 eV": 14, "5 eV": 6.6}, "plasmonic_quality_−ε1/ε2_at_633_nm": 0.2, "colour_CIELAB": {"L*": 77, "a*": 0, "b*": 5, "C*": 5}, "sunlight_absorbed_by_an_opaque_piece_percent": 39, "daylight_through_a_10_nm_film_percent": 31, "width_of_hyperbolic_range_eV": 0.0, "absorption_of_a_small_sphere_in_water_um2_per_um3": {"400 to 700 nm": 18, "700 to 1350 nm": 5.0}, "mean_interband_ε2_from_800_to_2500_nm": 33}, "ground_state": {"method": "r²SCAN", "program": "dft", "energy_above_hull_meV_per_atom": 17, "magnetic_order": "none"}, "notes_on_the_results": {"notes": ["The free electrons' plasma energy is 4.82 eV (4.9 along a, 2.9 along b and 6.1 along c). The plasmon is given for light polarised along c, where the crystal conducts best. That polarisation's ε₁ first rises through zero at 2.82 eV, but with an ε₂ of 8.0 that is too damped to count as a plasmon. The lowest zero that is sharp, or has little loss, is the plasmon at 13.16 eV.", "For light polarised along c, the ε₂ of the transitions between bands is already over 1 at 0.3 eV, the lowest energy that is looked at, so no onset is given. A clear window, in which it stays under 1 just above the plasmon, is looked for only where the plasmon lies under 5 eV.", "At 633 nm, by axis, ε is −0.43 + 15i along a, 0.60 + 18i along b and −8.9 + 10i along c. Depending on the polarisation, it reflects 49% along a, 51% along b and 65% along c, a contrast of 16 points.", "The absorption of a small sphere of it in water has no strong, clear peak between 0.5 and 5 eV, but rises to 80 μm² per μm³ by 5 eV. The sphere's plasmon needs ε₁ near −3.5 and a small ε₂.", "From 0.56 eV to 1.64 eV, ε₁ is negative for one polarisation and positive for another, and that is the widest of several such stretches. But to count as hyperbolic it has to be larger in size than ε₂ in both, and no such range is 0.05 eV wide. Within that stretch it comes nearest at 0.84 eV, where ε is −30 + 42i along a, 10 + 38i along b and −66 + 44i along c.", "The remaining notes are on the crystal's structure and ground state.", "The crystal lies 17 meV per atom above another structure of this formula, one built by analogy with a form of MgRhIn₂, in space group Pnma."]}, "run_times": {"this_property": ["r²SCAN single point with independent-particle optics (8 atoms, 432 k-points, 57 empty bands): 48 min on 4 vCPUs (AMD EPYC)."]}}